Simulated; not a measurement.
{"formula": "YAl3N4", "space_group": "Cm", "property": "a dopant's or impurity's charge states, levels and formation energy", "of": {"defect": "Ce on Al's site", "site": ["Al", "2a", 0.2359, 0, 0.8852]}, "series": ["Guests on Al's site in YAl3N4 (Cm)", "Ce on Al's site in different crystals"], "results": {"r²SCAN": {"method": {"name": "r²SCAN supercell at one k-point, searched from several starting structures in PBEsol, with more supplied afterwards, corrected for its size, and set against HSE06's band edges, with the energies of the states that are stable or nearly so from a larger supercell of 144 atoms", "program": "VASP 6.6.1 for the supercells and the alignment of the band edges, and our DFT code for the host's permittivities, gap in HSE06 and competing phases, with our own scripts for the search, the relaxations and the size correction", "known_error": "Levels of a 4f shell weren't checked against measurement. In r²SCAN, Eu's lay 1.1 and 2.9 eV nearer the valence band, in two crystals, than an empirical model of spectra puts them. Formation energies were checked only for 8 interstitial 3d metals in Si, and were 0.43 eV (16%) from measured ones on average, and mostly too low.", "formation_energies": "They are VASP's, all lowered by 0.02 eV, which is our DFT code's difference from it on single points at a charge of +1, each with its own elements. That is because VASP's PAW files here are lighter."}, "values": {"host_band_gap_in_HSE06_eV": 3.71, "stable_charges": [1, 0, -1], "transition_levels": [{"charges": "+1/0", "above_valence_band_eV": 1.96, "below_conduction_band_eV": 1.75}, {"charges": "0/-1", "above_valence_band_eV": 3.66, "below_conduction_band_eV": 0.05}], "formation_energy_with_fermi_level_at_valence_band_top_eV": {"+1": -1.29, "0": 0.67, "-1": 4.33, "-2": 8.54}, "formation_energy_with_fermi_level_in_mid_gap_eV": 0.56, "growth_for_these_energies": {"favours_the_defect": "most", "chemical_potentials_from_elements_at_0_K_eV": {"Ce": -2.37, "Al": -2.23}, "in_equilibrium_with": ["the phases into which the crystal would decompose, in its place", "solid AlN from the Materials Project", "solid CeN from the Materials Project"]}, "unpaired_electrons": {"+1": 0, "0": 1, "-1": 2}}, "bader_charges": {"method": "Bader's partition of r²SCAN's density in our DFT code, on VASP's structures and spins, in units of e. They are usually much smaller than formal charges.", "by_the_cell's_charge": {"+1": {"guest": 2.02, "atom_that_it_replaces": 2.47, "nearest_neighbours": [{"element": "N", "count": 4, "mean_charge": -2.12, "in_the_perfect_crystal": -2.39}]}, "0": {"guest": 1.79, "atom_that_it_replaces": 2.47, "nearest_neighbours": [{"element": "N", "count": 4, "mean_charge": -2.22, "in_the_perfect_crystal": -2.39}]}, "−1": {"guest": 1.47, "atom_that_it_replaces": 2.47, "nearest_neighbours": [{"element": "N", "count": 4, "mean_charge": -2.26, "in_the_perfect_crystal": -2.39}]}}}, "second_code": {"method": "Our DFT code repeated the stable states in r²SCAN as single points on VASP's structures and spins, with its own PAW files and its own energies of the elements. It then searched each for a lower electronic state, with the spin free and the atoms held. The structures, the band edges, any change in a larger supercell and any hydrogen-like estimate are taken from the first calculation, so those aren't checked.", "levels_above_valence_band": {"(+1/0)": {"VASP_eV": 1.96, "dft_eV": 1.97, "difference_as_percent_of_the_gap": 0.1}, "(0/−1)": {"VASP_eV": 3.66, "dft_eV": 3.67, "difference_as_percent_of_the_gap": 0.1}}, "formation_energy_from_the_elements_in_mid_gap": {"VASP_eV": 0.43, "dft_eV": 0.42, "difference_as_percent": -4.1}, "search_by_charge": {"+1": "It found no state more than 0.05 eV lower.", "0": "It found no state more than 0.05 eV lower.", "−1": "It found no state more than 0.05 eV lower."}}, "g0w0": {"method": "Our DFT code ran G₀W₀ from r²SCAN, without spin–orbit coupling, on the host's own cell, with a k-mesh of 4×3×4, and on the defect's closed shells, with the supercell's 72 sites and one k-point. A closed shell's quasiparticle gives the level with the atoms held, and our own code corrects that for the cell's size, taking its charge as a point. VASP's energy of the relaxation that follows is added where an electron leaves, and subtracted where one arrives. A level that takes several electrons at once is the mean of its steps. These levels weren't converged in the cell's size or checked against measurements, and a d or f level can depend strongly on the functional from which G₀W₀ starts.", "host's_gap_eV": 4.09, "levels": {"(+1/0)": {"r²SCAN's_level_as_percent_of_HSE06's_gap": 53, "doubt": "Our DFT code warned of this quasiparticle, or it mixes several of r²SCAN's orbitals.", "G₀W₀'s_level_above_its_valence_band_eV": 1.78, "as_percent_of_its_gap": 43, "steps": [{"from_charge": 1, "to_charge": 0, "G₀W₀'s_level_with_the_atoms_held_eV": 2.33, "r²SCAN's_relaxation_energy_eV": 0.54, "change_in_a_larger_supercell_eV": -0.01}]}}}}, "HSE06": {"method": {"name": "HSE06 supercell at one k-point, with the atoms relaxed from where r²SCAN left them after a search in PBEsol, and also from where the other hybrid did, and from the structures that were supplied afterwards, and corrected for its size, with r²SCAN's changes of energy in a larger supercell of 144 atoms", "program": "Our DFT code, after the semilocal runs in VASP 6.6.1, with our own scripts for the search, the relaxations and the size correction", "known_error": "Levels of a 4f shell weren't checked against measurement. In r²SCAN, Eu's lay 1.1 and 2.9 eV nearer the valence band, in two crystals, than an empirical model of spectra puts them."}, "values": {"host_band_gap_eV": 3.73, "stable_charges": [1, 0], "transition_levels": [{"charges": "+1/0", "above_valence_band_eV": 1.59, "below_conduction_band_eV": 2.14}]}, "second_code": {"method": "For a random sample, VASP repeated this study in HSE06 with its own PAW files, from the same structures of r²SCAN's and those that were supplied, which it relaxed. It shares the host's gap, the step from the supercell's k-point to the valence-band top, the permittivity and r²SCAN's changes in a larger supercell. It tried only the spins that those structures had, and made no search for a lower state.", "levels_above_valence_band": {"(+1/0)": {"dft_eV": 1.59, "VASP_eV": 1.59, "difference_as_percent_of_the_gap": -0.1}}, "formation_energy_from_the_elements_in_mid_gap": {"dft_eV": -0.3, "VASP_eV": -0.28, "difference_as_percent": 7.1}}}, "DD-RSH-CAM": {"method": {"name": "DD-RSH-CAM supercell at one k-point, with the atoms relaxed from where r²SCAN left them after a search in PBEsol, and from the structures that were supplied afterwards, and corrected for its size, with r²SCAN's changes of energy in a larger supercell of 144 atoms", "program": "Our DFT code, after the semilocal runs in VASP 6.6.1, with our own scripts for the search, the relaxations and the size correction", "known_error": "Levels of a 4f shell weren't checked against measurement. In r²SCAN, Eu's lay 1.1 and 2.9 eV nearer the valence band, in two crystals, than an empirical model of spectra puts them."}, "values": {"host_band_gap_eV": 4.26, "stable_charges": [1, 0], "transition_levels": [{"charges": "+1/0", "above_valence_band_eV": 2.09, "below_conduction_band_eV": 2.17}], "capture_of_a_carrier": {"charge_before": 1, "captures": "electron", "zero_phonon_line_eV": 2.17, "relaxation_energy_eV": 0.96, "mean_phonon_energy_meV": 78, "huang_rhys_factor": 12.3, "classical_barrier_to_nonradiative_capture_eV": 0.38, "emission_peak_if_radiative_eV": 1.21, "emission_width_at_300_K_eV": 0.68}}, "second_code": {"method": "For a random sample, VASP repeated this study in DD-RSH-CAM with its own PAW files, from the same structures of r²SCAN's and those that were supplied, which it relaxed. It shares the host's gap, the step from the supercell's k-point to the valence-band top, the permittivity and r²SCAN's changes in a larger supercell. It tried only the spins that those structures had, and made no search for a lower state.", "levels_above_valence_band": {"(+1/0)": {"dft_eV": 2.09, "VASP_eV": 1.92, "difference_as_percent_of_the_gap": -4.0}}}}}, "formation_energy_from_the_elements_in_mid_gap": {"about": "The guest comes from its element at 0 K, and any atom that it replaces returns to its own, so no compound limits their chemical potentials. The Fermi level is in the middle of HSE06's gap, and each method has its own lowest charge there. The elements have r²SCAN's structures and magnetic orders in each method, but for weak moments and moves worth under 0.05 eV, and any change that r²SCAN found in a larger supercell is added in each, unless the notes on HSE06 say otherwise. Unless it's noted otherwise, the r²SCAN and rev-vdW-DF2 values are VASP's, shifted by our DFT code's difference from it on single points in r²SCAN. The HSE06 value comes from the same code and supercells as its levels, with no dispersion forces. The rev-vdW-DF2 value comes from single points in VASP on r²SCAN's structures and spins, at each charge within 0.5 eV of the lowest in r²SCAN. HSE06's and rev-vdW-DF2's formation energies haven't been checked against measurements. The charge in mid-gap is +1 in r²SCAN, 0 in HSE06, +1 in rev-vdW-DF2. HSE06's value rests on elemental Ce, and a hybrid is poorly suited to a metal with partly filled d bands.", "r²SCAN": {"program": "VASP, shifted towards our DFT code", "charge": 1, "energy_eV": 0.42}, "HSE06": {"program": "our DFT code", "charge": 0, "energy_eV": -0.3, "by_charge_with_fermi_level_at_valence_band_top_eV": {"+1": -1.89, "0": -0.3}}, "rev-vdW-DF2": {"program": "VASP, shifted towards our DFT code", "charge": 1, "energy_eV": 0.77}, "agreement": {"on_the_sign": "they disagree", "spread_eV": 1.07, "spread_as_percent_of_the_mean_size": 215}}, "explaining_quantities": {"about": "These are for the first supercell, and the charges that came out stable, except those whose energy is only an estimate. Each functional relaxes from the last one's structure, and stops once it's predicted to gain under 8 meV more (16 in r²SCAN, after its first step), so distances may be a few hundredths of an Å off its own minimum, or still the last one's. One k-point can split bonds that should be equal, by as much as 6% for a soft centre in a narrow gap, and so a splitting of that size doesn't show a real distortion. A guest's move off its site may be false too. Orbitals are Kohn–Sham ones at the supercell's one k-point, which misses the band edges, and count from that functional's own valence-band top with no correction for the cell's charge, so they aren't transition levels. The nearest atoms needn't all be bonded.", "host_band_edges_on_r²SCAN's_structure_with_the_mean_potentials_aligned": {"r²SCAN": {"valence_band_top_eV": 0.0, "conduction_band_bottom_eV": 2.99}, "HSE06": {"valence_band_top_eV": -0.67, "conduction_band_bottom_eV": 3.04}}, "host_static_permittivity_in_r²SCAN_principal_values": [9.7, 9.8, 11.6], "r²SCAN": {"moments_and_shares": "within VASP's atomic spheres", "nearest_atoms_of_the_replaced_atom_Å": {"N": [1.91, 1.93, 1.93, 2.06]}, "by_charge": {"+1": {"nearest_atoms_Å": {"N": [2.2, 2.2, 2.26, 2.34]}, "guest_off_its_site_Å": 0.02, "largest_move_of_a_host_atom_Å": 0.33, "the_cell's_moment_μB": 0, "highest_filled_orbital": {"eV": 0.02, "percent_on_the_guest": 0}, "lowest_empty_orbital": {"eV": 1.12, "percent_on_the_guest": 98}}, "0": {"nearest_atoms_Å": {"N": [2.28, 2.28, 2.37, 2.42]}, "guest_off_its_site_Å": 0.01, "largest_move_of_a_host_atom_Å": 0.45, "the_cell's_moment_μB": 1, "moment_on_the_guest_μB": 0.86, "highest_filled_orbital": {"percent_on_the_guest": 93}, "lowest_empty_orbital": {"percent_on_the_guest": 96}}, "-1": {"nearest_atoms_Å": {"N": [2.3, 2.3, 2.46, 2.48]}, "guest_off_its_site_Å": 0.05, "largest_move_of_a_host_atom_Å": 0.59, "the_cell's_moment_μB": 2, "moment_on_the_guest_μB": 1.17, "highest_filled_orbital": {"eV": 2.73, "percent_on_the_guest": 82}, "lowest_empty_orbital": {"eV": 3.49, "percent_on_the_guest": 79}}}}, "HSE06": {"moments_and_shares": "Hirshfeld's and Voronoi's, in our DFT code", "nearest_atoms_of_the_replaced_atom_Å": {"N": [1.91, 1.93, 1.93, 2.07]}, "by_charge": {"+1": {"nearest_atoms_Å": {"N": [2.17, 2.18, 2.23, 2.31]}, "guest_off_its_site_Å": 0.03, "largest_move_of_a_host_atom_Å": 0.29, "the_cell's_moment_μB": 0, "highest_filled_orbital": {"eV": 0.01, "percent_on_the_guest": 0}, "lowest_empty_orbital": {"eV": 2.65, "percent_on_the_guest": 82}}, "0": {"nearest_atoms_Å": {"N": [2.29, 2.29, 2.38, 2.4]}, "guest_off_its_site_Å": 0.04, "largest_move_of_a_host_atom_Å": 0.46, "the_cell's_moment_μB": 1, "moment_on_the_guest_μB": 0.98, "highest_filled_orbital": {"eV": 1.3, "percent_on_the_guest": 93}, "lowest_empty_orbital": {"eV": 4.34, "percent_on_the_guest": 19}}}}, "DD-RSH-CAM": {"moments_and_shares": "Hirshfeld's and Voronoi's, in our DFT code", "nearest_atoms_of_the_replaced_atom_Å": {"N": [1.91, 1.93, 1.93, 2.07]}, "by_charge": {"+1": {"nearest_atoms_Å": {"N": [2.16, 2.17, 2.21, 2.28]}, "guest_off_its_site_Å": 0.07, "largest_move_of_a_host_atom_Å": 0.27, "the_cell's_moment_μB": 0, "highest_filled_orbital": {"eV": 0.0, "percent_on_the_guest": 0}, "lowest_empty_orbital": {"eV": 4.33, "percent_on_the_guest": 58}}, "0": {"nearest_atoms_Å": {"N": [2.3, 2.3, 2.38, 2.4]}, "guest_off_its_site_Å": 0.06, "largest_move_of_a_host_atom_Å": 0.45, "the_cell's_moment_μB": 1, "moment_on_the_guest_μB": 0.99, "highest_filled_orbital": {"eV": 0.14, "percent_on_the_guest": 74}, "lowest_empty_orbital": {"eV": 5.07, "percent_on_the_guest": 6}}}}}, "structure": {"host": {"relaxed_in": "r²SCAN", "relaxed_by": "our DFT code", "cell": {"a": 11.845, "b": 3.271, "c": 5.736, "beta": 118.34}, "sites": [["Y", "2a", 0, 0, 0], ["Al", "2a", 0.2359, 0, 0.8852], ["Al", "2a", 0.4979, 0, 0.4855], ["Al", "2a", 0.7508, 0, 0.414], ["N", "2a", 0.053, 0, 0.6809], ["N", "2a", 0.3036, 0, 0.2896], ["N", "2a", 0.5731, 0, 0.2669], ["N", "2a", 0.7878, 0, 0.784]], "starting_structure": "an ordered model of a disordered alloy, made by putting other elements into a structure from the Materials Project or the Crystallography Open Database and relaxing it with the learned potential PET-OMat"}, "defect_in_r²SCAN": {"supercell_vectors_Å": [[0.0, -9.812, 0.0], [9.133, 0.0, 5.029], [-8.634, -4.906, 5.067]], "the_16_nearest_atoms_from_the_guest_by_charge_Å": {"+1": [["N", 1.05, 1.85, -0.56], ["N", 1.06, -1.85, -0.56], ["N", -1.93, 0.01, -1.17], ["N", -0.32, 0.01, 2.32], ["Al", -1.88, -1.67, -2.09], ["Al", -1.88, 1.68, -2.1], ["Al", 1.51, -1.69, -2.43], ["Al", 1.5, 1.7, -2.43], ["Al", -0.01, -3.33, -0.02], ["Al", -0.01, 3.34, -0.02], ["Y", -3.31, 0.01, 0.58], ["N", 2.85, 0.01, 1.88], ["Al", -1.29, -1.63, 2.74], ["Al", -1.29, 1.65, 2.74], ["Y", 2.94, 1.7, 0.6], ["N", -0.27, -1.62, -3.04]], "0": [["N", 1.13, -1.89, -0.57], ["N", 1.13, 1.9, -0.57], ["N", -2.01, 0.0, -1.25], ["N", -0.29, 0.0, 2.4], ["Al", -1.87, 1.67, -2.12], ["Al", -1.87, -1.67, -2.12], ["Y", -3.27, 0.0, 0.56], ["Al", 0.02, -3.32, -0.05], ["Al", 0.02, 3.32, -0.05], ["Al", 1.52, -1.71, -2.41], ["Al", 1.53, 1.71, -2.41], ["Al", -1.27, 1.62, 2.74], ["Al", -1.27, -1.63, 2.74], ["Y", 2.98, 1.66, 0.6], ["Y", 2.98, -1.68, 0.6], ["Al", 1.51, -0.01, 3.13]], "-1": [["N", 1.15, -1.93, -0.52], ["N", 1.14, 1.93, -0.52], ["N", -2.05, 0.0, -1.35], ["N", -0.26, 0.0, 2.47], ["Y", -3.09, 0.0, 0.62], ["Al", -1.86, -1.69, -2.11], ["Al", -1.86, 1.69, -2.11], ["Al", 1.53, -1.72, -2.36], ["Al", 1.53, 1.73, -2.36], ["Al", 0.01, -3.3, -0.01], ["Al", 0.01, 3.31, -0.01], ["Al", -1.27, -1.61, 2.77], ["Al", -1.27, 1.62, 2.77], ["N", -0.23, -1.66, -3.02], ["N", -0.23, 1.66, -3.03], ["Y", 2.98, 1.66, 0.68]]}}}, "notes": {"on all the methods": ["Charges from +1 to −3 were calculated, in a supercell of 72 atoms whose images lie 9.8 Å apart. There, at one mean-value k-point, away from Γ, VASP relaxed 86 defect structures with PBEsol, and then, with r²SCAN, the best at each charge that the defect held. A relaxation stops, often at its first step in the second functional, once it is predicted to gain under 4 meV more in the first or 8 meV in the second (16 after its first step), and that gain is counted. One that runs out of steps may have up to 50 meV left. The size correction (after Kumagai and Oba) uses a static permittivity of 9.7 to 11.6 by axis. Of the structures in PBEsol, 12 began from random distortions on the reported site, at charges of +1, 0 and −1. Where PBEsol left other forms near the best there, the lowest few were relaxed in r²SCAN too. That stage found no clearly lower state that is counted. After all that, one more structure on the reported site was supplied, since other runs of ours suggested a lower state or a further stable charge. At −3 there was one from an earlier pass of this study, which only a hybrid had reached. That one was relaxed in r²SCAN in the first supercell and, if it was sound there, in the larger one, which decides. At −3 it gave no clearly lower state that is counted in r²SCAN. Each of three sites of Al had its own search through the charges. The numbers here are for the site Al1, on which the defect costs least in r²SCAN, to within 0.05 eV, at a charge of 0.", "The levels on the other sites are only for information, and are from r²SCAN's energies in the first supercell, counted from HSE06's valence-band top. On Al3 it costs 0.02 eV less in mid-gap, and has (+1/0) at 2.28 eV. On Al2 it costs 0.29 eV more in mid-gap, and has (+1/0) at 2.25 eV.", "Only the nearest neighbours are listed, so longer bonds may be left out.", "An element's sites are numbered in the order in which the structure lists them.", "Every value leaves out spin–orbit coupling, which in r²SCAN hardly changes the host's gap.", "The host was relaxed with its symmetry kept. On a coarser k-mesh that both codes took, VASP's gap with the supercell's PAW files differs from our DFT code's in HSE06 by −0.021 eV (−0.6%), and in DD-RSH-CAM by −0.032 eV (−0.8%).", "DD-RSH-CAM's share of exact exchange comes from the electronic permittivity in r²SCAN, and wasn't made self-consistent. Fitted to the screening in the random-phase approximation on r²SCAN's bands, its inverse range is 1.39 Å⁻¹.", "The search can still miss a lower structure. In 91 settled defects of a random sample, twelve further random starting structures at each charge that they held lowered the least energy at some Fermi level by over 0.1 eV in 11, in r²SCAN's first supercell. The median of those falls was 0.4 eV (17% of the gap), and the largest 1.9 eV. Counting unstable charges too, 27 of 424 states fell by over 0.1 eV. This record's values include no such further random structures.", "To scale any error here, 0.1 eV is 2.7% of this crystal's gap in HSE06. The tests and other runs of ours that the methods' notes cite mostly used earlier builds of the programs."], "on r²SCAN": ["Aligned by the mean electrostatic potential, HSE06's valence-band top lies 0.67 eV below r²SCAN's, and its conduction-band bottom 0.05 eV above r²SCAN's, whose gap is 2.99 eV with the supercell's settings. Unless it is said below, a deep level stays put while those edges move, so its depth changes by that edge's shift.", "With r²SCAN, VASP also relaxed the states that are stable or nearly so in a larger supercell, of 144 atoms whose images lie 12.4 Å apart, and corrected them likewise. That changed their energies by −0.02 eV at +1, −0.04 eV at 0 and −0.15 eV at −1. The results include those changes, while the structures and the relaxation that follows a capture are the first cell's. Any other charge takes the change of the nearest one that was repeated. Counting from the valence-band top, the first cell alone gave (+1/0) at 1.97 eV. A still larger cell might move (0/−1) by up to as much again, either way.", "At a charge of +1, it has 4 N at 2.20 to 2.34 Å, where Al had 4 N at 1.91 to 2.06 Å. At a charge of 0, with one unpaired electron and 89% of the atoms' spin on one Ce, it has 4 N at 2.28 to 2.42 Å, where Al had 4 N at 1.91 to 2.06 Å. At a charge of −1, with two unpaired electrons and 77% of the atoms' spin on one Ce, it has 4 N at 2.30 to 2.48 Å, where Al had 4 N at 1.91 to 2.06 Å.", "These energies put the crystal 276 meV per atom above its competing phases of other formulas, so it is taken as level with them, which narrows the chemical potentials' range or fixes them.", "Of that relaxation, 0.20 eV is the correction for the cell's size, mostly for the ions' polarisation beyond it. The motion and its forces are only those within the cell. By the forces that set off that motion, the phonons' mean energy is 68 meV, and so the Huang–Rhys factor is 8.0. That makes the band 0.45 eV wide at half its height in the cold, and 0.49 eV at 300 K. The two states' parabolas cross 0.93 eV up, which is the classical barrier to capture without light. Any error in HSE06's gap passes into these energies. Stiff modes rule the phonons' mean energy, so the Huang–Rhys factor is a lower bound. This isn't the light of a transition within Ce's own d or f shells, which wasn't calculated. The hole is taken from its band's edge, though by this method it first traps itself in this crystal, by perhaps 0.18 eV, which would lower the zero-phonon line by as much. In our tests of an earlier version of this method in GaN, emission peaks were 0.15 to 0.9 eV too low, or 4 to 26% of its gap.", "Where Ce has a partly filled d or f shell, its levels are less sure, since r²SCAN misplaces such a shell. Spin–orbit coupling is left out, though it is strong in the f shell of Ce.", "With the Fermi level at the valence-band top, the formation energy is 13.33 eV at a charge of −3. By these runs that charge is never stable, and in a larger cell the defect may not keep it.", "N₂ is taken as no richer than at 1000 K and 1 bar, and all else is at 0 K. With the Fermi level less than 1.29 eV above the valence-band top its energy is below zero, so it would form until it had pushed the Fermi level back. No growth is in equilibrium with so unstable a crystal. ", "The supercell's shape and volume were held, and the strain around this Ce reaches its images, so the formation energies may be too high or too low.", "At a charge of −2, where it isn't stable, the last carriers may be the band's own, which only so small a cell holds near the defect. The level (0/−1) lies inside r²SCAN's own conduction band, and would leave the gap if it moved with that edge to HSE06's. The level (0/−1) lies so near the conduction-band bottom that the charge −1 may not be stable. HSE06 often makes so wide a gap too narrow, by a few tenths of an eV or, in the widest, by over 2 eV, so levels may lie further from one edge or both than is given, and one just inside the true gap may be missed. The edges' error also passes into the formation energies of charged states, and of those with a shallow or localised carrier.", "The chemical potentials rest on energies at 0 K in r²SCAN, by our DFT code, of the elements, the host and any competing phases, each relaxed within its symmetry and searched for lower magnetic states in small cells. Those phases were picked from lists of known and predicted crystals by earlier calculations and learned potentials' estimates, so one may have been missed. Unmeasured cells that seem to be only the host with a little of the guest weren't counted.", "The formation energy depends only on the difference between the two chemical potentials, and other pairs may give the same."], "on HSE06": ["Our DFT code then relaxed the perfect cell and seven of the defect's structures in HSE06, on the same lattice. The perfect cell's atoms moved by up to 0.01 Å, which gained 0.02 eV, and the defect's structures were given the same moves beforehand. The valence-band top and the gap of 3.73 eV are HSE06's by our DFT code for the crystal's own cell, whose atoms were relaxed likewise, but on a k-mesh and with its symmetry kept. That widened the gap by 0.02 eV.", "At each structure's end our DFT code searched for a lower electronic state, with the net spin free. The atoms were held in that search, so it can miss a state that is lower only once they have moved. For the states that count it found none more than 0.03 eV lower.", "At a charge of −3 the defect was also relaxed from the structure and spin that it has in DD-RSH-CAM, which gave a lower state than it had until then. Last, this hybrid relaxed the defect straight from each supplied structure. At −3 that gave no clearly lower state that is counted.", "With r²SCAN, VASP also relaxed the states that are stable or nearly so in a larger supercell, of 144 atoms whose images lie 12.4 Å apart, and corrected them likewise. That changed their energies by −0.02 eV at +1, −0.04 eV at 0 and −0.15 eV at −1. HSE06 wasn't run in that cell, and its energies at those charges are given the same changes. A still larger cell might move a level by up to as much again, either way. Any other charge takes the change of the nearest one that was repeated.", "No negative state was found to be stable in the gap (though the crossing (0/−1) lies only 0.12 eV inside the conduction band).", "At a charge of +1, it has 4 N at 2.17 to 2.31 Å, where Al had 4 N at 1.91 to 2.07 Å. At a charge of 0, with one unpaired electron and 95% of the atoms' spin on one Ce, it has 4 N at 2.29 to 2.40 Å, where Al had 4 N at 1.91 to 2.07 Å.", "The defect's own relaxation in HSE06 gained 0.05 eV at +1, 0.02 eV at 0, 0.13 eV at −1, 0.10 eV at −2 and 0.15 eV at −3.", "Of that relaxation, 0.21 eV is the correction for the cell's size, mostly for the ions' polarisation beyond it. The motion and its forces are only those within the cell. By the forces that set off that motion, the phonons' mean energy is 73 meV, and so the Huang–Rhys factor is 10. That makes the band 0.54 eV wide at half its height in the cold, and 0.58 eV at 300 K. The two states' parabolas cross 0.68 eV up, which is the classical barrier to capture without light. Any error in HSE06's gap passes into these energies. Stiff modes rule the phonons' mean energy, so the Huang–Rhys factor is a lower bound. This isn't the light of a transition within Ce's own d or f shells, which wasn't calculated. This hybrid's light, as it's calculated here, wasn't checked against measurement.", "Where Ce has a partly filled d or f shell, its levels are less sure, since its starting structures and spins come mostly from semilocal functionals, and a hybrid too can misplace such a shell. Spin–orbit coupling is left out, though it is strong in the f shell of Ce.", "HSE06 often makes so wide a gap too narrow, by a few tenths of an eV or, in the widest, by over 2 eV, so levels may lie further from one edge or both than is given, and one just inside the true gap may be missed."], "on DD-RSH-CAM": ["Our DFT code then relaxed the perfect cell and seven of the defect's structures in DD-RSH-CAM, on the same lattice. The perfect cell's atoms moved by up to 0.01 Å, which gained 0.03 eV, and the defect's structures were given the same moves beforehand. The valence-band top and the gap of 4.26 eV are DD-RSH-CAM's by our DFT code for the crystal's own cell, whose atoms were relaxed likewise, but on a k-mesh and with its symmetry kept. That widened the gap by 0.04 eV. DD-RSH-CAM's share of exact exchange falls from 100% at short range to 20% at long range, which is the inverse of the crystal's electronic permittivity, and is half way between at 0.3 Å.", "At each structure's end our DFT code searched for a lower electronic state, with the net spin free. The atoms were held in that search, so it can miss a state that is lower only once they have moved. At a charge of −2 that search, which begins afresh, ended 0.08 eV higher, so it says little of the state that counts.", "Last, this hybrid relaxed the defect straight from each supplied structure. At −3 that gave no clearly lower state that is counted.", "With r²SCAN, VASP also relaxed the states that are stable or nearly so in a larger supercell, of 144 atoms whose images lie 12.4 Å apart, and corrected them likewise. That changed their energies by −0.02 eV at +1, −0.04 eV at 0 and −0.15 eV at −1. DD-RSH-CAM wasn't run in that cell, and its energies at those charges are given the same changes. A still larger cell might move a level by up to as much again, either way. Any other charge takes the change of the nearest one that was repeated. But the hybrid's state takes +1.46 eV at −3 instead, which is r²SCAN's change for another of its structures or spins.", "As the Fermi level rises through the gap, the defect's charge goes from +1 to 0. (+1/0) lies 2.09 eV above the valence-band top and 2.17 eV below the conduction-band bottom. No negative state was found to be stable in the gap (though the crossing (0/−1) lies only 0.09 eV inside the conduction band).", "That puts (+1/0) 1.75 eV and (0/−1) 0.05 eV below HSE06's conduction-band bottom.", "At a charge of +1, it has 4 N at 2.16 to 2.28 Å, where Al had 4 N at 1.91 to 2.07 Å. At a charge of 0, with one unpaired electron and 95% of the atoms' spin on one Ce, it has 4 N at 2.30 to 2.40 Å, where Al had 4 N at 1.91 to 2.07 Å.", "The defect's own relaxation in DD-RSH-CAM gained 0.09 eV at +1, 0.03 eV at 0, 0.20 eV at −1, 0.13 eV at −2 and 1.69 eV at −3.", "At a charge of +1 the defect can capture an electron from the conduction-band bottom, which frees 2.17 eV. The atoms then move, by 1.6 amu^½ Å in mass-weighted distance, and give 0.96 eV to phonons, so the emission peaks at 1.21 eV. Of that relaxation, 0.22 eV is the correction for the cell's size, mostly for the ions' polarisation beyond it. The motion and its forces are only those within the cell. By the forces that set off that motion, the phonons' mean energy is 78 meV, and so the Huang–Rhys factor is 12. That makes the band 0.65 eV wide at half its height in the cold, and 0.68 eV at 300 K. The two states' parabolas cross 0.38 eV up, which is the classical barrier to capture without light. Any error in DD-RSH-CAM's gap passes into these energies. Stiff modes rule the phonons' mean energy, so the Huang–Rhys factor is a lower bound. This isn't the light of a transition within Ce's own d or f shells, which wasn't calculated. This hybrid's light, as it's calculated here, wasn't checked against measurement.", "Where Ce has a partly filled d or f shell, its levels are less sure, since its starting structures and spins come mostly from semilocal functionals, and a hybrid too can misplace such a shell. Spin–orbit coupling is left out, though it is strong in the f shell of Ce."]}, "run_times": ["HSE06 single point, with a search for lower states, in our DFT code, 2 runs (72 atoms): 175 to 457 s each on 8 vCPUs (AMD EPYC).", "HSE06 relaxation, with a search for lower states, in our DFT code, 8 runs (72 atoms): 117 to 9,747 s each on 8 vCPUs (AMD EPYC, Intel Xeon).", "HSE06 band edges of the host in our DFT code (8 atoms): 15 s on 16 vCPUs (AMD EPYC).", "HSE06 relaxation of the host's own cell in our DFT code (8 atoms): 34 s on 8 vCPUs (AMD EPYC).", "HSE06 band edges of the host in our DFT code (8 atoms): 35 s on 8 vCPUs (Intel Xeon).", "DD-RSH-CAM single point, with a search for lower states, in our DFT code, 2 runs (72 atoms): 261 to 1,838 s each on 8 vCPUs (AMD EPYC).", "DD-RSH-CAM relaxation, with a search for lower states, in our DFT code, 9 runs (72 atoms): 179 to 17,245 s each on 8 vCPUs (AMD EPYC, Intel Xeon).", "DD-RSH-CAM band edges of the host in our DFT code (8 atoms): 25 s on 16 vCPUs (AMD EPYC).", "DD-RSH-CAM relaxation of the host's own cell in our DFT code (8 atoms): 42 s on 8 vCPUs (AMD EPYC).", "DD-RSH-CAM band edges of the host in our DFT code (8 atoms): 39 s on 8 vCPUs (AMD EPYC).", "HSE06 single point of a reference in our DFT code, 2 runs (1 atoms): 12 to 41 s each on 8 vCPUs (AMD EPYC).", "r²SCAN single point, with a search for lower states, in our DFT code, 4 runs (72 atoms): 29 to 206 s each on 8 vCPUs (AMD EPYC).", "r²SCAN single point of a reference in our DFT code, 2 runs (1 atoms): 3 to 9 s each on 8 vCPUs (AMD EPYC).", "G₀W₀ of the host in our DFT code (8 atoms): 34 s on 16 vCPUs (Intel Xeon).", "G₀W₀ of a doped supercell in our DFT code (72 atoms): 43 s on 16 vCPUs (AMD EPYC)."]}